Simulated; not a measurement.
{"formula": "Hg3SbBr", "space_group": "R-3c", "property": "band gap", "method": {"name": "HSE06, without phonons or spin–orbit coupling, but for the values that name the coupling", "program": "dft", "known_error": "In our tests HSE06 closed several narrow gaps, of up to 0.3 eV, and an optical one of 0.75 eV. A zero can also be false where the real crystal has a lower symmetry."}, "notes": ["The calculation keeps the crystal's symmetry, so it could miss a gap that needs orbitals or charges to order, or atoms to pair."], "structure": {"cell": {"a": 7.712, "c": 18.594}, "sites": [["Hg", "18e", 0.3994, 0, 0.25], ["Sb", "6b", 0, 0, 0], ["Br", "6a", 0, 0, 0.25]], "relaxed_in": "r²SCAN+rVV10", "starting_structure": "a calculated one from the Alexandria database"}, "values": {"band_gap_eV": 0.0, "band_gap_with_spin_orbit_eV": 0.0}, "ground_state": {"method": "r²SCAN+rVV10", "program": "dft", "energy_above_hull_meV_per_atom": 109, "band_gap_eV": 0.0, "band_gap_with_spin_orbit_eV": 0.0, "magnetic_order": "none"}, "notes_on_the_results": {"notes": ["When HSE06 is made self-consistent with spin–orbit coupling, there is still no gap."]}, "run_times": {"this_property": ["HSE06 single point with band energies (10 atoms, 4×4×4 k-mesh, bands at 3 k-points): 65 s on 16 vCPUs (Intel Xeon).", "r²SCAN+SOC single point with band energies (10 atoms, 108 k-points, with a search for the band edges over many further k-points): 24 s on 16 vCPUs (Intel Xeon).", "HSE06+SOC single point (10 atoms, 4×4×4 k-mesh): 2.8 min on 32 vCPUs (Intel Xeon).", "r²SCAN single point, 2 runs (10 atoms): 9 s (3×3×3 k-mesh) and 19 s (7×7×7 k-mesh) on 4 vCPUs (Intel Xeon).", "r²SCAN single point with band energies (10 atoms, 5×5×5 k-mesh, bands at 101 k-points): 14 s on 16 vCPUs (Intel Xeon).", "Together these used 2.0 vCPU-hours."]}}